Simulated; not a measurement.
{"formula": "SrAuO2", "space_group": "Pmma", "property": "phonon spectrum", "method": {"name": "harmonic phonons by finite displacements in r²SCAN", "program": "Our DFT code for the forces and phonopy 4.13 for the interpolation, with our own scripts for the force constants and sums", "known_error": "In our tests of r²SCAN, 11 of 136 crystals with a measured structure had an imaginary mode, and in 7 crystals whose lowest mode was at 20i to 73i cm⁻¹, VASP's lay within 9 cm⁻¹ of it."}, "notes": ["The force constants are from frozen waves at 8 distinct wavevectors, on a superlattice that is at least 7 Å across.", "The electrons are smeared by 0.15 eV, which weakens any anomaly that comes from the Fermi surface.", "The zone's boundary is listed only where a wave doubles the cell.", "In a metal an imaginary mode can depend on the functional: in our test on a compound without moments, one of about 70i cm⁻¹ in r²SCAN was a real 75 in PBEsol.", "The k-points can move a metal's low modes far: in our tests a denser mesh raised one by half in one metal, and made a large imaginary one real in another.", "The dispersion's lines are in the reciprocal axes of the conventional cell, and run from Γ up to the wave that doubles the primitive cell. A point with * is interpolated, which is least sure for the lowest branches, and can make a real mode imaginary. On a superlattice under 10 Å across, a low mode with * can be off by half or more, as one was in our test of HfVGe.", "A negative frequency is an imaginary one.", "Wavevectors q are in the reciprocal axes of the conventional cell.", "The values leave out spin–orbit coupling."], "caution": "Some of these results are doubtful; see the notes after them.", "values": {"has_imaginary_modes": true, "most_imaginary_frequency_cm-1": -491, "most_imaginary_at": "q = (0, 1/2, 0)", "highest_frequency_cm-1": 571, "optical_frequencies_at_gamma_cm-1": [89, 96, 96, 99, 107, 110, 136, 154, 179, 287, 307, 311, 316, 321, 321, 332, 374, 392, 440, 530, 571], "frequencies_at_zone_boundary_cm-1": {"q = (0, 1/2, 0)": [-491, -413, 40, 62, 64, 76, 91, 96, 108, 112, 125, 171, 185, 187, 244, 284, 286, 286, 315, 382, 411, 411, 532, 570], "q = (0, 1/2, 1/2)": [-485, -433, 52, 68, 84, 94, 103, 131, 133, 136, 153, 158, 164, 194, 259, 279, 310, 328, 330, 368, 381, 422, 524, 567], "q = (1/2, 1/2, 0)": [-464, -464, 56, 56, 80, 80, 94, 94, 107, 107, 151, 151, 167, 167, 266, 266, 298, 298, 370, 370, 395, 395, 555, 555], "q = (1/2, 1/2, 1/2)": [-448, -448, 60, 60, 104, 104, 107, 107, 134, 134, 144, 144, 180, 180, 286, 286, 316, 316, 368, 368, 380, 380, 548, 548], "q = (1/2, 0, 0)": [48, 48, 49, 49, 100, 100, 111, 111, 127, 127, 144, 144, 301, 301, 313, 313, 353, 353, 357, 357, 394, 394, 558, 558], "q = (0, 0, 1/2)": [49, 57, 74, 81, 85, 96, 105, 106, 121, 154, 184, 185, 309, 312, 318, 325, 326, 332, 344, 377, 377, 450, 521, 568], "q = (1/2, 0, 1/2)": [62, 62, 68, 68, 94, 94, 106, 106, 134, 134, 180, 180, 312, 312, 328, 328, 344, 344, 357, 357, 399, 399, 550, 550]}, "dispersion_cm-1": {"(ζ, 0, 0)": {"ζ = 0": [0, 0, 0, 89, 96, 97, 99, 107, 110, 136, 154, 179, 287, 307, 311, 316, 321, 321, 332, 374, 392, 440, 530, 571], "ζ = 1/8*": [12, 13, 24, 85, 86, 102, 106, 108, 111, 135, 150, 177, 288, 309, 311, 317, 317, 327, 338, 373, 390, 436, 533, 570], "ζ = 1/4*": [24, 26, 47, 73, 78, 109, 109, 115, 116, 134, 138, 169, 291, 309, 312, 315, 325, 335, 354, 368, 384, 427, 540, 568], "ζ = 3/8*": [36, 38, 58, 60, 80, 110, 111, 121, 122, 129, 131, 158, 296, 306, 312, 314, 340, 344, 362, 372, 374, 412, 549, 564], "ζ = 1/2": [48, 48, 49, 49, 100, 100, 111, 111, 127, 127, 144, 144, 301, 301, 313, 313, 353, 353, 357, 357, 394, 394, 558, 558]}, "(0, ζ, 0)": {"ζ = 0": [0, 0, 0, 89, 96, 97, 99, 107, 110, 136, 154, 179, 287, 307, 311, 316, 321, 321, 332, 374, 392, 440, 530, 571], "ζ = 1/8*": [-14, 9, 18, 71, 89, 90, 98, 109, 109, 133, 160, 180, 239, 255, 281, 304, 312, 316, 329, 371, 395, 436, 531, 570], "ζ = 1/4*": [-274, -207, 19, 36, 80, 89, 93, 96, 109, 115, 126, 169, 171, 184, 266, 296, 301, 304, 323, 374, 401, 427, 532, 570], "ζ = 3/8*": [-438, -364, 32, 52, 71, 84, 91, 95, 109, 115, 121, 169, 181, 186, 251, 288, 290, 291, 317, 380, 407, 417, 532, 570], "ζ = 1/2": [-491, -413, 40, 62, 64, 76, 91, 96, 108, 112, 125, 171, 185, 187, 244, 284, 286, 286, 315, 382, 411, 411, 532, 570]}, "(0, 0, ζ)": {"ζ = 0": [0, 0, 0, 89, 96, 97, 99, 107, 110, 136, 154, 179, 287, 307, 311, 316, 321, 321, 332, 374, 392, 440, 530, 571], "ζ = 1/8*": [17, 24, 42, 88, 93, 96, 100, 110, 122, 133, 158, 176, 301, 309, 311, 316, 321, 322, 334, 374, 385, 440, 529, 570], "ζ = 1/4*": [33, 43, 63, 84, 87, 96, 102, 119, 125, 147, 168, 170, 311, 312, 320, 321, 324, 330, 340, 366, 376, 442, 526, 569], "ζ = 3/8*": [45, 54, 72, 82, 84, 96, 104, 113, 122, 158, 172, 183, 310, 312, 319, 325, 329, 334, 343, 368, 377, 447, 523, 568], "ζ = 1/2": [49, 57, 74, 81, 85, 96, 105, 106, 121, 154, 184, 185, 309, 312, 318, 325, 326, 332, 344, 377, 377, 450, 521, 568]}}, "density_of_states": {"bin_width_cm-1": 40, "percent_of_modes": [2, 10, 18, 12, 9, 0, 2, 12, 8, 10, 3, 0, 0, 5, 3], "percent_imaginary": 6.0}, "mean_frequency_cm-1": null, "zero_point_energy_meV_per_atom": null, "vibrational_entropy_J_per_K_mol_atoms": null, "isochoric_heat_capacity_J_per_K_mol_atoms": null}, "structure": {"cell": {"a": 7.323, "b": 4.629, "c": 3.66}, "sites": [["Sr", "2e", 0.25, 0, 0.492], ["Au", "2b", 0, 0.5, 0], ["O", "2a", 0, 0, 0], ["O", "2f", 0.25, 0.5, 0.7503]], "relaxed_in": "r²SCAN", "starting_structure": "a calculated one from the Alexandria database"}, "ground_state": {"method": "r²SCAN", "program": "our DFT code", "energy_above_hull_meV_per_atom": 130, "magnetic_order": "none"}, "notes_on_the_results": {"notes": ["The imaginary modes weren't calculated again with more k-points, although too few can make one where the bands are steep.", "There are imaginary modes at 4 of the 8 wavevectors that were calculated. The lowest calculated mode is 491i cm⁻¹ at q = (0, 1/2, 0). It has 100% of its kinetic energy on O, and moves the atoms mostly along b. O moves furthest. So the crystal, as calculated, would distort at 0 K.", "The sums over the modes don't count as values, since they need every mode to be real. With every imaginary mode, which is 6.0% of all, taken as a real one of the same size, the sums over the zone give a mean frequency of 242 cm⁻¹, a zero-point energy of 44.9 meV per atom, and at 298 K an entropy of 28.8 and a heat capacity of 21.7 J/(K·mol of atoms). The lowest gap in the spectrum runs from 450 to 521 cm⁻¹.", "It's calculated as a metal, without LO–TO splitting, so if the real crystal has a gap, the top of each band of modes may be too low.", "The remaining notes are on the crystal's structure and ground state.", "Another structure of this formula, one from the Materials Project in space group C2/m, lies 81 meV per atom below the crystal."]}, "run_times": {"this_property": ["Our DFT code, r²SCAN single point (8 atoms, 768 k-points): 26 s on 4 vCPUs (Intel Xeon).", "Our DFT code, r²SCAN single point, 40 runs: from 14 s (8 atoms, 768 k-points) to 1.7 min (16 atoms, 384 k-points) on 16 vCPUs, summing to 26 min.", "phonopy, phonon spectrum and thermal properties from given force constants (8 atoms): 3 s on 4 vCPUs (Intel Xeon).", "phonopy, phonon density of states from given force constants (8 atoms): 3 s on 4 vCPUs (Intel Xeon).", "phonopy, phonon dispersion from given force constants (8 atoms): 2 s on 4 vCPUs (Intel Xeon).", "Together these used 6.9 vCPU-hours."]}}